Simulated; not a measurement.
{"formula": "ErCl3", "space_group": "C2/m", "property": "lattice thermal conductivity", "of": {"temperature_K": 600}, "method": {"name": "the phonons' Boltzmann equation with three-phonon, four-phonon and isotope scattering, and wave-like tunnelling between branches, on forces from r²SCAN+rVV10", "program": "Our DFT code, phono3py 4.13 and FourPhonon 1.3, with our own scripts for the force constants", "known_error": "In our tests near 300 K, some in PBEsol, crystals that were too anharmonic for this method or had imaginary modes came out at 0.3 to 4 times the measured value."}, "notes": ["An element's sites are numbered in the order in which the structure lists them.", "Wavevectors q are in the reciprocal axes of the conventional cell. After ≡ comes the shortest equivalent one.", "Our tests of these vibrations against measurement had no crystal with a partly filled 4f shell in the core.", "The remaining notes are on the crystal's structure and ground state.", "A real form can lie above another if it is made at high pressure or temperature. DFT can also misrank two forms, as r²SCAN puts rutile above anatase, and hcp Co above bcc.", "Er is calculated as trivalent, with its 4f electrons held in the core, so their moment and levels are left out. Its PAW file is pslibrary's, regenerated with an added f projector that was set by agreement with VASP.", "The gap in r²SCAN+rVV10 is usually too narrow, but the 4f levels that are left out, above all Pr's and Tb's, can really lie inside a wide gap, and make the real one narrower still."], "caution": "Some of these results are doubtful; see the notes after them.", "structure": {"cell": {"a": 6.743, "b": 11.64, "c": 6.32, "beta": 110.66}, "sites": [["Er", "4g", 0, 0.1663, 0], ["Cl", "4i", 0.2205, 0, 0.2508], ["Cl", "8j", 0.2414, 0.1779, 0.7561]], "relaxed_in": "r²SCAN+rVV10", "starting_structure": "a measured one from the Crystallography Open Database"}, "values": {"conductivity_W_per_m_K": null}, "ground_state": {"method": "r²SCAN+rVV10", "program": "our DFT code", "energy_above_hull_meV_per_atom": 12, "magnetic_order_without_4f_moments": "none"}, "notes_on_the_results": {"notes": ["The conductivity isn't settled, since in displacements as large as thermal motion's at 600 K the cubic forces are 30.1% of the harmonic ones, and we trust force constants of the lattice at rest only up to 30%. The fitted force constants give no imaginary phonon.", "Its phonons' widths are on average 10.3% of their frequencies, where we trust this perturbation theory only up to 8%. Without four-phonon scattering, whose calculated rates are unsure once they are so high, the mean width would be 5.1%. Much of the heat would pass by tunnelling between modes, which this method overestimates in a crystal of weakly bound layers, chains or molecules. The solution itself came to 0.60 W/(m K), as a mean over directions. That and the figures below may be far off, and count as no values. In our tests, crystals that were too anharmonic mostly came out at 0.4 to 0.9 times their measured conductivities, but CuI at 4 times. The force constants were fitted to the forces in 178 randomly displaced supercells, with Born charges found by perturbation theory in our DFT code with r²SCAN.", "By direction, the solution came to 0.78 W/(m K) along a, 0.70 along b and 0.38 along c, and its principal values are 0.32, 0.70 and 0.78. The lowest lies along the normal to a and b. The lowest isn't settled, since much of it is tunnelling between modes, which this method overestimates across weakly bound layers or chains.", "The heat capacity is 1.41 MJ/(m³ K). In displacements as large as classical thermal motion's, the cubic forces are 30% of the harmonic ones. The strongest bonds set that figure, which says little of a loosely held atom. Over all the modes, most of which carry little heat, the phonons' widths are on average 10.3% of their frequencies, and would be 5.1% without four-phonon scattering. Four-phonon collisions make 39% of the scattering of those that carry the heat.", "Half of the heat is carried by phonons below 27 cm⁻¹, and nine tenths below 98, in a spectrum that reaches 285 and whose widest gap runs from 127 to 204. Half is carried by free paths of over 5.6 nm, in modes that hold 1.6% of the heat capacity. Half is carried by phonons that are faster than 1.5 km/s, and half by those that live longer than 3.7 ps. These medians follow whichever modes still carry the heat, so more scattering can raise them.", "By frequency, in steps of 20 cm⁻¹ from zero, the shares of the heat are 31, 37, 13, 4, 6 and 5%, with 4% above 120. By branch, counted from the lowest at each wavevector, the first 6 carry 20, 19, 31, 11, 1 and 1%, and the other 18 together 16%.", "These are the 8 modes with the largest shares of the heat on this mesh of 1,210 wavevectors, each with its number of equivalent wavevectors, its frequency, speed and lifetime, and their joint share: branch 3 at q = (1/11, 0, 0), ×2, 13 cm⁻¹, 2.8 km/s, 44 ps, 3.7%; branch 3 at q = (0, 1/5, 0), ×2, 17 cm⁻¹, 2.9 km/s, 23 ps, 2.7%; branch 3 at q = (1/11, 1/5, 0), ×4, 21 cm⁻¹, 2.7 km/s, 16 ps, 2.6%; branch 3 at q = (1/11, 0, −1/11), ×2, 14 cm⁻¹, 2.6 km/s, 26 ps, 2.1%; branch 1 at q = (1/11, 0, 0), ×2, 6 cm⁻¹, 1.3 km/s, 82 ps, 1.4%; branch 3 at q = (1/11, 1/5, −1/11), ×4, 22 cm⁻¹, 2.7 km/s, 8.7 ps, 1.3%; branch 3 at q = (0, 0, 1/11), ×2, 11 cm⁻¹, 2.1 km/s, 25 ps, 1.3%; branch 3 at q = (2/11, 1/5, −1/11), ×4, 30 cm⁻¹, 2.7 km/s, 7.9 ps, 1.0%. The modes nearest Γ also stand for the longer waves that the mesh misses, so their shares, and those of the lowest frequencies, depend on the mesh. The four-phonon rates are sampled at random, so the lifetime and share of a mode that is scattered mostly that way can be far off.", "It would be 55% higher without four-phonon scattering, the same with one isotope of each element, and the same by relaxation times, which treat every collision as resisting the flow. Tunnelling between modes gives 27% of it, or 0.16 W/(m K), which is left out of the shares of the heat above. Our own correction for the longest sound waves, which phono3py's mesh samples poorly, gives 7% of the conductivity. In grains of 100 nm, whose walls scatter every phonon, it is 0.54 W/(m K), or 90% as much. That includes 0.16 W/(m K) of tunnelling, which was calculated again with the walls' scattering added to the modes' widths. Of the heat in those grains, tunnelling aside, half is carried below 30 cm⁻¹ and nine tenths below 101, and the lowest three branches carry 67%. Tunnelling isn't calculated again for the mean values without four-phonon scattering and with one isotope of each element, but is held at 0.16 W/(m K).", "By the fitted force constants, the lowest optical mode at Γ is 46 cm⁻¹, with 83% of its kinetic energy on Er and 17% on Cl (12% on Cl2); and the lowest mode of the waves that double the cell, at the zone-boundary point q = (1, 0, 0) ≡ (0, 1, 0), is 16 cm⁻¹, with 53% of its kinetic energy on Er and 47% on Cl (42% on Cl2). Under 40 cm⁻¹ the fit can be off by tens of cm⁻¹, and can hide a weak instability. A mode can be low because its atoms are heavy, so these shares needn't show which atom is held most loosely.", "At 600 K its phonons are strongly damped. Heat then also shifts their frequencies, which is left out, and can change the value by a third or more. The 4f levels of Er, which scatter phonons and hold heat in a real crystal, are left out.", "A separate calculation of its harmonic spectrum, by frozen waves, found no imaginary mode at its own wavevectors.", "The remaining notes are on the crystal's structure and ground state.", "The crystal lies 12 meV per atom above another structure of this formula, one built by analogy with a form of DyCl₃, in space group Cmcm."]}, "run_times": {"this_property": ["Drawing of randomly displaced supercells: 2 s on 4 vCPUs (AMD EPYC).", "Our DFT code, r²SCAN+rVV10 single point, 88 runs: from 6 s (40 atoms, 4 k-points) to 16 s (40 atoms, 9 k-points) on 16 vCPUs (AMD EPYC), summing to 15 min.", "Our DFT code, r²SCAN+rVV10 single point, 94 runs: from 11 s (24 atoms, 4 k-points) to 21 s (32 atoms, 4 k-points) on 4 vCPUs (AMD EPYC), summing to 25 min.", "Our DFT code, r²SCAN DFPT permittivity and Born charges with their ground state (8 atoms, 36 k-points, 48-point k-mesh for the field's response in a reduced basis, 192-point k-mesh for the sum of the electric susceptibility): 60 s on 16 vCPUs (AMD EPYC).", "phono3py and FourPhonon, phonon Boltzmann transport with three-phonon scattering and randomly sampled four-phonon processes, after a fit of force constants to given forces (8 atoms, 1,210 three-phonon q-points): 6.7 min on 16 vCPUs (Intel Xeon).", "Together these used 7.6 vCPU-hours."]}}